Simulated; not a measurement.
{"formula": "H2BOF3", "space_group": "P2_1/c", "property": "electric field gradients and quadrupole couplings", "method": {"name": "r²SCAN+rVV10", "program": "dft", "known_error": "In our tests on 74 crystals, 83 quadrupole couplings of various elements lay typically 10% from the measured ones, and within 25% four times in five, though small ones can be far off."}, "notes": ["The gradients are for atoms at rest. Vzz is the tensor's principal value of largest size. A coupling is the size of eQVzz/h, for the isotope's tabulated quadrupole moment Q (Stone, IAEA, INDC(NDS)-0833, 2021). A site's number counts its element's sites in the structure's order.", "Our tests had no ²H. Where water or a CH₃, NH₃ or NH₄ group turns, a measured coupling is an average, and can be far smaller.", "The remaining notes are on the crystal's structure and ground state.", "In a crystal of molecules, the gap in r²SCAN+rVV10 was typically 35 to 45% narrower than by G₀W₀ in our tests."], "values": {"sites": {"H1": {"Vzz_1e21_V_per_m2": 3.23, "asymmetry": 0.14, "isotope": "2H", "quadrupole_coupling_size_MHz": 0.223, "highest_NQR_line_MHz": 0.175}, "H2": {"Vzz_1e21_V_per_m2": 3.12, "asymmetry": 0.15, "isotope": "2H", "quadrupole_coupling_size_MHz": 0.215, "highest_NQR_line_MHz": 0.17}, "B": {"Vzz_1e21_V_per_m2": 0.47, "asymmetry": 0.64, "Vzz_axis": "towards a neighbouring O", "isotope": "11B", "quadrupole_coupling_size_MHz": 0.462, "highest_NQR_line_MHz": 0.246}, "O": {"Vzz_1e21_V_per_m2": -14.6, "asymmetry": 0.3, "isotope": "17O", "quadrupole_coupling_size_MHz": 9.06, "highest_NQR_line_MHz": 2.67}, "F1": {"Vzz_1e21_V_per_m2": 14.9, "asymmetry": 0.08}, "F2": {"Vzz_1e21_V_per_m2": 15.2, "asymmetry": 0.21}, "F3": {"Vzz_1e21_V_per_m2": 15.4, "asymmetry": 0.15}}}, "structure": {"cell": {"a": 4.602, "b": 7.688, "c": 8.165, "beta": 116.65}, "sites": [["H", "4e", 0.0009, 0.1535, 0.3238], ["H", "4e", 0.3245, 0.5393, 0.2668], ["B", "4e", 0.3906, 0.7031, 0.8762], ["O", "4e", 0.199, 0.632, 0.2899], ["F", "4e", 0.2151, 0.611, 0.9454], ["F", "4e", 0.311, 0.24, 0.9905], ["F", "4e", 0.4248, 0.608, 0.7401]], "relaxed_in": "r²SCAN+rVV10", "starting_structure": "a calculated one from the Materials Project"}, "ground_state": {"method": "r²SCAN+rVV10", "program": "dft", "energy_above_hull_meV_per_atom": 0, "magnetic_order": "none"}, "notes_on_the_results": {"notes": ["By Löwdin's projections, B's p orbital along the axis of Vzz holds 0.54 electrons, and the two across it 0.51 each on average. These counts move charge from anions to cations, so they compare only between sites with like neighbours, and to about 0.03 electron. In our tests an imbalance of under 0.2 electron followed the gradient poorly."]}, "run_times": {"this_property": ["r²SCAN+rVV10 single point with electric field gradients (28 atoms, 160 k-points): 11 s on 16 vCPUs (AMD EPYC).", "r²SCAN+rVV10 single point (28 atoms, 160 k-points): 13 s on 16 vCPUs (AMD EPYC).", "Together these used 6.4 vCPU-minutes."]}}